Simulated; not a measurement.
{"material": "amorphous C₆₁H₃₉ at 1.654 g/cm³", "family": "covalent amorphous films", "design": {"base": "C", "second": "H", "second_percent": 39, "third": null, "third_percent": 0, "fourth": null, "fourth_percent": 0, "packing": 65}, "nominal_atomic_percent": {"C": 61.0, "H": 39.0}, "method": "Learned potentials (NEPs) cooled 6 melts of about 139 atoms (starting temperature 4000 K) at 8.8 to 35 K/ps, at the design's density. Of several coolings of each, the amorphous one of lowest energy was annealed by the learned potential PET-MAD. The amorphous ones were 5 from NEP89. r²SCAN+rVV10 then relaxed each glass's atoms at 0 K. Springs hindered gas molecules from forming while it was hot, and where there is Si they also hinder any O from bonding to C or H. The density is an input. So fast a quench leaves far more dangling bonds than a real film has, and the composition may really crystallise or unmix. VASP then calculated the cells in r²SCAN+rVV10 at one k-point, without spin. A cell counts as relaxed if no force is over 0.15 eV/Å. A learned potential proposes how the ions follow a strain or a field, and directions in which it slides are pinned. That can leave one cell's modulus a fifth too high. The moduli are Voigt's averages, an upper bound. Neighbours are counted within 0.4 Å of the sum of their covalent radii but not across four-membered rings, and their means are over the atoms other than hydrogen. The mean bond length averages each kind of bond's median, and leaves out bonds to hydrogen. The formation energy is from the elements' crystals and molecules, whose runs had their own cutoff and k-meshes, with no correction. The electrons' responses are plain r²SCAN's. The spectrum is of independent electrons on a finer mesh, with the empty bands raised by HSE06's shift. The index is at 633 nm, from ε∞ in a finite field, with that spectrum's dispersion. A defect's absorption can pull a cell's index below √ε∞.", "check_against_measurements": {"summary": "Against measurements on deposited films, at their measured densities, this method's mean error, and its root-mean-square error in a change, were: Young's modulus 15% high and 31% (9 cases, and 4 with no value); index 31% high and 76% (10 cases, and 7 with no value); dielectric constant κ 4% low and 23% (13 cases, and 1 with no value). Over amorphous materials of all sorts, they were 1% high and 2% for 50 bond lengths, and 1% high and 13% for 53 coordination numbers. The index did no better than predicting no change. No formation energy or thermal conductivity was compared.", "properties": {"Young's modulus": {"bar": "missed, with an error in a change of 31%, against a bar of 22% and 143% for predicting no change", "least_change_taken_as_resolved": "37%"}, "dielectric constant κ": {"bar": "missed, with an error in a change of 23%, against a bar of 15% and 40% for predicting no change", "least_change_taken_as_resolved": "27%"}, "mean bond length": {"bar": "missed, with an error in a change of 2.7% among films, against a bar of 2% and 22% for predicting no change", "least_change_taken_as_resolved": "4%"}, "mean coordination number": {"bar": "missed, with an error in a change of 13% (15% among films), against a bar of 10% and 69% for predicting no change", "least_change_taken_as_resolved": "17%"}}, "failed": {"refractive index": "an error in a change of 76%, against a bar of 3.5% and 18% for predicting no change"}}, "caution": "Some of these results are doubtful; see the notes after them.", "density_g_per_cm3": {"mean": 1.654, "standard_error": 0.0, "cells": 5}, "youngs_modulus_gpa": {"mean": 85.341, "standard_error": 5.488, "cells": 5}, "mean_coordination": {"mean": 3.234, "standard_error": 0.019, "cells": 5}, "mean_bond_length_angstrom": {"mean": 1.437, "standard_error": 0.004, "cells": 5}, "formation_energy_ev_per_atom": {"mean": 0.126, "standard_error": 0.002, "cells": 5}, "pressure_gpa": {"mean": 2.464, "standard_error": 0.803, "cells": 5}, "reuss_lower_bound_on_youngs_modulus_gpa": 55.963, "neighbours": {"C": {"C": {"number": 2.596, "median_distance_angstrom": 1.437}, "H": {"number": 0.638, "median_distance_angstrom": 1.089}}, "H": {"C": {"number": 1.0, "median_distance_angstrom": 1.089}}}, "notes_on_the_results": {"remarks": ["1 of the 6 melts ended with crystallites or stacked layers, and is left out.", "Cell 1 gave no response to a field. Its gap in r²SCAN is under 0.25 eV, which is too narrow for a finite field.", "Cell 2 gave no response to a field. Its gap in r²SCAN is under 0.25 eV, which is too narrow for a finite field.", "Cell 3 gave no response to a field. Its gap in r²SCAN is under 0.25 eV, which is too narrow for a finite field.", "Cell 4 gave no response to a field. Its gap in r²SCAN is under 0.25 eV, which is too narrow for a finite field.", "The cells together hold free molecules, which a real film might lose: 1 C3H6.", "HSE06's highest filled and lowest empty levels at Γ, which may be a defect's, lie 0.53, 0.58, 0.22, 0.20 eV apart in the cells. It puts the six levels on each side of the gap 0.54 eV further apart, on average, than r²SCAN does."]}, "run_times": ["melt and quenches on learned NEPs in LAMMPS, and an anneal on PET-MAD-S 1.6, 6 runs (138 to 139 atoms): 8,185 to 9,519 s each on 4 vCPUs (AMD EPYC).", "r²SCAN+rVV10 relaxation in VASP, 5 runs (138 to 139 atoms): 390 to 1,040 s each on 16 vCPUs (AMD EPYC, Intel Xeon).", "a step, with no result, 4 runs: 36 to 159 s each on 16 vCPUs (AMD EPYC, Intel Xeon).", "r²SCAN+rVV10 elastic constants in VASP, 5 runs (138 to 139 atoms): 616 to 1,527 s each on 16 vCPUs (AMD EPYC, Intel Xeon).", "HSE06 levels in VASP, 4 runs (138 to 139 atoms): 66 to 559 s each on 16 vCPUs (AMD EPYC, Intel Xeon).", "r²SCAN optical spectrum in VASP, 4 runs (138 to 139 atoms): 327 to 1,404 s each on 16 vCPUs (AMD EPYC)."]}